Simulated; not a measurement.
{"formula": "NiTe6O13", "space_group": "R-3", "property": "Bader charges", "method": {"name": "r²SCAN+U (U = 2.4 eV on Ni), with Bader's analysis of the density", "program": "our DFT code", "known_error": "In our tests on over 100 crystals, our DFT code's and VASP's mean charges of an element differed by 0.01 e in the median, and by about 0.3 e at most, in perchlorates, where our DFT code's match a calculation with all the electrons."}, "notes": ["A Bader charge is not an oxidation state: in a salt it's usually smaller, and in an alloy it also counts how the atoms share the space.", "Our own script averages the atoms' charges, and gives any maximum of the density on a bond between two like atoms of a non-metal or metalloid to those atoms.", "The values leave out spin–orbit coupling.", "The remaining notes are on the crystal's structure and ground state.", "In our tests on oxides of divalent Mn or Ni, the gap in r²SCAN with a U was mostly too narrow, by up to 1.8 eV.", "r²SCAN+U can choose the wrong magnetic order, or give one to a crystal that really has none."], "structure": {"cell": {"a": 10.181, "c": 19.047}, "sites": [["Ni", "6c", 0, 0, 0.243], ["Te", "18f", 0.0637, 0.2331, 0.9089], ["Te", "18f", 0.0829, 0.238, 0.4047], ["O", "6c", 0, 0, 0.4127], ["O", "18f", 0.0028, 0.2528, 0.5523], ["O", "18f", 0.0551, 0.1936, 0.8127], ["O", "18f", 0.0554, 0.1833, 0.0698], ["O", "18f", 0.0932, 0.8894, 0.3066]], "relaxed_in": "r²SCAN+U (U = 2.4 eV on Ni)", "starting_structure": "a measured one from the Crystallography Open Database"}, "values": {"mean_charges_e": {"Ni": 1.42, "Te": 2.43, "O": -1.23}, "mean_basin_volumes_Å3": {"Ni": 9.4, "Te": 16.4, "O": 13.6}}, "ground_state": {"method": "r²SCAN+U", "program": "our DFT code", "energy_above_hull_meV_per_atom": 7, "magnetic_order": "antiferromagnetic"}, "run_times": {"this_property": ["Our DFT code, r²SCAN+U single point with Bader charges (40 atoms, 80 k-points, spin-polarised): 2.3 min on 16 vCPUs (AMD EPYC)."]}}